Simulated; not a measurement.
{"formula": "MgCoCl4·8H2O", "space_group": "P-1", "property": "altermagnetism and spin splitting", "method": {"name": "r²SCAN+U+rVV10 (U = 2.3 eV on Co)", "program": "dft", "known_error": "Its classing of a given order agreed with a second analysis for all 137 antiferromagnets in our tests, so it is as sure as the calculated order and structure."}, "notes": ["The remaining notes are on the crystal's structure and ground state.", "In our tests on oxides, the gap in r²SCAN with a U missed measured ones by 0.5 eV on average, and was about as often too wide as too narrow.", "r²SCAN+U+rVV10 can choose the wrong magnetic order, or give one to a crystal that really has none."], "structure": {"cell": {"a": 5.975, "b": 6.265, "c": 8.345, "alpha": 80.91, "beta": 89.91, "gamma": 82.74}, "sites": [["Mg", "1a", 0, 0, 0], ["Co", "1h", 0.5, 0.5, 0.5], ["O", "2i", 0.0989, 0.6793, 0.0967], ["O", "2i", 0.1719, 0.9416, 0.7947], ["O", "2i", 0.2425, 0.7442, 0.4354], ["O", "2i", 0.2904, 0.0951, 0.0883], ["H", "2i", -0.0145, 0.5963, 0.1506], ["H", "2i", 0.0946, 0.7312, 0.4839], ["H", "2i", 0.2386, 0.6375, 0.1598], ["H", "2i", 0.2463, 0.7958, 0.7855], ["H", "2i", 0.2232, 0.0438, 0.707], ["H", "2i", 0.2685, 0.8954, 0.4331], ["H", "2i", 0.2829, 0.1612, 0.1866], ["H", "2i", 0.3708, 0.1869, 0.0093], ["Cl", "2i", 0.2482, 0.2373, 0.4401], ["Cl", "2i", 0.378, 0.4591, 0.7834]], "relaxed_in": "r²SCAN+U+rVV10 (U = 2.3 eV on Co)", "starting_structure": "a measured one from the Crystallography Open Database"}, "values": {"is_altermagnet": false, "largest_spin_moment_within_a_sphere_μB": 2.58}, "ground_state": {"method": "r²SCAN+U+rVV10", "program": "dft", "energy_above_hull_meV_per_atom": 0, "magnetic_order": "antiferromagnetic"}, "notes_on_the_results": {"notes": ["In the calculated order, spins are opposed in all of the Co–Co pairs at 5.98 Å and in all at 6.26 Å. The real crystal's pattern can be another.", "It isn't an altermagnet, since a translation takes one spin's atoms to the other's, which makes the two spins' bands the same at every k-point. None of the orders that were searched is one.", "The remaining notes are on the crystal's structure and ground state.", "Its volume ends 6% smaller than in the measured structure from which it began. The calculation leaves out thermal and zero-point expansion."]}}